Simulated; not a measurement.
{"formula": "Zn4FeSe5", "space_group": "Cm", "property": "band gap and magnetic moments under pressure", "method": {"name": "r²SCAN, from cells of slightly less and more volume with the shape and atoms relaxed, at 0 K", "program": "dft", "known_error": "In our tests of r²SCAN on nine mostly stiff crystals without moments, the gap's dE/d ln V was on average 1.0 eV from the measured one and its dE/dP 7 meV per GPa, though a soft crystal's error per GPa can be many times that, and those tests say nothing of a magnet's slopes."}, "notes": ["The remaining notes are on the crystal's structure and ground state.", "r²SCAN can choose the wrong magnetic order, or give one to a crystal that really has none."], "caution": "Some of these results are doubtful; see the notes after them.", "structure": {"cell": {"a": 13.308, "b": 4.005, "c": 9.825, "beta": 119.6}, "sites": [["Zn", "2a", 0, 0, 0], ["Zn", "2a", 0.1999, 0, 0.7983], ["Zn", "2a", 0.3999, 0, 0.5999], ["Zn", "2a", 0.6009, 0, 0.3998], ["Fe", "2a", 0.7991, 0, 0.1976], ["Se", "2a", 0, 0, 0.2493], ["Se", "2a", 0.2002, 0, 0.0491], ["Se", "2a", 0.4001, 0, 0.8496], ["Se", "2a", 0.5996, 0, 0.649], ["Se", "2a", 0.8001, 0, 0.4489]], "relaxed_in": "r²SCAN", "starting_structure": "a guess, made by putting other elements into another crystal's structure, and relaxing or resizing it with learned potentials"}, "values": {"gap_slope_with_pressure_meV_per_GPa": -11.2, "gap_slope_with_log_volume_eV": 0.72, "least_direct_gap_slope_with_log_volume_eV": 0.65, "log_moment_slope_with_log_volume": 0.15, "hydrostatic_bulk_modulus_GPa": 64.1}, "ground_state": {"method": "r²SCAN", "program": "dft", "energy_above_hull_meV_per_atom": 33, "band_gap_eV": 0.77, "magnetic_order": "antiferromagnetic"}, "notes_on_the_results": {"notes": ["With 2% less and more volume (steps of 0.02 in ln V), and the shape and atoms relaxed, in the same magnetic order, the pressure changes by +1.34 and −1.23 GPa, which is a bulk modulus of 64.1 GPa. Each 1% of volume changes a by 0.33%, b by 0.35% and c by 0.33%, and the angles too.", "The r²SCAN gap changes by −15 meV when squeezed and by +14 meV when stretched, so dE/d ln V is 0.72 eV and dE/dP is −11.2 meV per GPa.", "The least direct gap changes by −13 meV when squeezed and by +13 meV when stretched, so its dE/d ln V is 0.65 eV and its dE/dP is −10.2 meV per GPa.", "The integral of the spin density's size, which is 0.38 μB per atom, changes by −0.31% when squeezed and by +0.29% when stretched, so d ln m/d ln V is 0.15.", "Its elastic constants didn't settle whether the structure is mechanically stable, and these results are for it with its symmetry kept.", "A slope of under 1 eV in the volume is within the method's error, so even its sign is unsure.", "The remaining notes are on the crystal's structure and ground state.", "In its magnetic order, a distortion strains the crystal by up to 0.7% and shifts atoms by up to 0.02 Å, which is averaged out in the structure that is given.", "Without a U, the gap in r²SCAN of a compound with moments on an open d shell can be several times too narrow."]}, "run_times": {"this_property": ["r²SCAN relaxation in a fixed cell, 9 runs (20 atoms, 96 k-points, spin-polarised): from 67 s (1 step) to 4.3 min (4 steps) on 16 vCPUs (AMD EPYC), summing to 22 min.", "r²SCAN single point with band energies, 3 runs (20 atoms, 96 k-points, spin-polarised): from 74 s to 2.9 min (both of those: bands at 79 k-points) on 16 vCPUs (AMD EPYC), summing to 5.8 min.", "Together these used 7.3 vCPU-hours."]}}